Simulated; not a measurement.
{"formula": "SrIn2Se2S2", "space_group": "Cccm", "property": "effective masses", "method": {"name": "r²SCAN+rVV10 without spin–orbit coupling or phonons, as the bare bands' conductivity masses, averaged over each edge's carriers at 300 K", "program": "The DFT code and BoltzTraP2 26.3.1", "known_error": "In our tests against HSE06 with spin–orbit coupling, r²SCAN's mean masses were 8% off for the electrons of 12 semiconductors and 13% off for the holes of nine, which were mostly too light."}, "notes": ["A carrier's mass is the harmonic mean over directions.", "The distance to the next band is the least at one k-point, among the states within 0.1 eV of the edge.", "Coordinates of k are in the reciprocal axes of the conventional cell.", "The remaining notes are on the crystal's structure and ground state.", "The gap in r²SCAN+rVV10 is typically 20 to 30% too narrow, by our tests."], "structure": {"cell": {"a": 6.661, "b": 10.644, "c": 10.784}, "sites": [["Sr", "4a", 0, 0, 0.25], ["In", "8l", 0.0028, 0.2769, 0], ["Se", "8k", 0.25, 0.25, 0.318], ["S", "8l", 0.2146, 0.0763, 0]], "relaxed_in": "r²SCAN+rVV10", "starting_structure": "a calculated one, made by putting other elements into a structure from the Materials Project or the Crystallography Open Database and relaxing it with the learned potential PET-OMat"}, "values": {"electron_mass_mₑ": 0.28, "electron_masses_by_direction_mₑ": {"along a": 0.18, "along c": 0.37, "along b": 0.44}, "electron_density_of_states_mass_mₑ": 0.3, "effective_density_of_conduction_states_at_300_K_per_cm3": 4.1e+18, "conduction_bottom_at": "Γ", "distance_to_the_next_conduction_band_eV": 0.76, "hole_mass_mₑ": 0.93, "hole_masses_by_direction_mₑ": {"along c": 0.49, "along b": 1.6, "along a": 1.8}, "hole_density_of_states_mass_mₑ": 1.8, "effective_density_of_valence_states_at_300_K_per_cm3": 6.2e+19, "valence_top_at": "near k = (0, 0.35, 0)", "distance_to_the_next_valence_band_eV": 0.0}, "ground_state": {"method": "r²SCAN+rVV10", "program": "dft", "energy_above_hull_meV_per_atom": 13, "magnetic_order": "none"}, "run_times": {"this_property": ["r²SCAN+rVV10 single point with band energies, 6 runs (14 atoms, 32 k-points): from 7 s (bands at 32 k-points) to 25 s (bands at 320 k-points) on 16 vCPUs (AMD EPYC), summing to 2.0 min.", "r²SCAN+rVV10 single point with band energies (14 atoms, 32 k-points, bands at 1 k-point): 10 s on 4 vCPUs (AMD EPYC).", "BoltzTraP2, band interpolation and Boltzmann transport (14 atoms, 7 bands, 706 irreducible k-points): 15 s on 4 vCPUs (AMD EPYC).", "Together these used 34 vCPU-minutes."]}}